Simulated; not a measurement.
{"formula": "CsKMnF4", "space_group": "I4mm", "property": "refractive index and optical absorption", "method": {"name": "r²SCAN+U by independent particles, moved to HSE06's gap, without excitons, local fields, phonons or spin–orbit coupling", "program": "dft", "known_error": "We have no test on magnets, and in our tests on 54 other crystals with direct gaps over 1.2 eV, it missed the refractive index measured below the gap by 3% on average."}, "notes": ["In a magnet one shift for all transitions is crude, and those within an ion's own shell, which colour many such crystals, are missing.", "The onsets share the error of HSE06's gap. We have no test on such salts of divalent manganese, and in our tests on ten ionic halides without moments, to which it gave 4 to 6 eV, HSE06 was 1.1 to 2.6 eV narrower than the measured band gap.", "The remaining notes are on the crystal's structure and ground state.", "In our tests on five chlorides and bromides, the gap in r²SCAN with a U was up to 1.5 eV too narrow. We have tested no fluoride, whose gap may be several eV too narrow.", "r²SCAN+U can choose the wrong magnetic order, or give one to a crystal that really has none."], "values": {"refractive_index_at_long_wavelengths": 1.49, "electronic_permittivity": 2.23, "refractive_index_at_589_nm": 1.5, "birefringence_at_long_wavelengths": 0.0, "birefringence_at_589_nm": 0.0, "abbe_number": 74, "onset_of_direct_absorption_at_1_per_μm_eV": 6.49, "onset_above_band_gap_eV": 1.56, "onset_of_direct_absorption_at_10_per_μm_eV": 7.65, "direct_absorption_at_589_nm_per_μm": 0, "efficiency_of_an_ideal_solar_cell_0.5_μm_thick_by_direct_absorption_percent": 0.0}, "structure": {"cell": {"a": 4.262, "c": 14.153}, "sites": [["Cs", "2a", 0, 0, 0], ["K", "2a", 0, 0, 0.288], ["Mn", "2a", 0, 0, 0.6528], ["F", "2a", 0, 0, 0.5027], ["F", "2a", 0, 0, 0.8], ["F", "4b", 0, 0.5, 0.1593]], "relaxed_in": "r²SCAN+U (U = 1.7 eV on Mn)", "starting_structure": "a calculated one from the Alexandria database"}, "ground_state": {"method": "r²SCAN+U", "program": "dft", "energy_above_hull_meV_per_atom": 17, "magnetic_order": "antiferromagnetic"}, "notes_on_the_results": {"notes": ["Every transition is moved up by 0.99 eV, which makes the least direct gap 5.01 eV, as in HSE06. The band gap in HSE06 is 4.94 eV, and without phonons nothing is absorbed between the two.", "The transition across r²SCAN+U's least direct gap is forbidden or nearly so: its Kane energy 2|p|²/m is under 0.01 eV. The first transition at that point whose mean Kane energy is 1 eV or more lies 2.91 eV higher.", "Direct absorption that is under 1 per μm, but can still matter in a thick piece, begins at the least direct gap of 5.01 eV.", "Some polarisation reaches 1 per μm at 6.07 eV, and at 6.81 eV all of them do, a spread of 0.74 eV. By axis, it is first reached at 6.80 eV across c and 6.07 eV along c. In between, the strongest absorption falls back to 1.5 per μm, at 6.80 eV.", "Up to 12 eV, the mean ε₂, smoothed by 0.1 eV, has peaks of 0.67 at 8.1 eV, 1.7 at 11.0 eV and 1.9 at 11.8 eV."]}, "run_times": {"this_property": ["HSE06 single point with band energies (14 atoms, 3×3×3 k-mesh, bands at 6 k-points, spin-polarised): 67 s on 16 vCPUs (Intel Xeon).", "r²SCAN+U single point with independent-particle optics (14 atoms, 144 k-points, 36-point k-mesh for the optics, 122 bands, k·p interpolation between the k-points, spin-polarised): 73 s on 16 vCPUs (Intel Xeon).", "r²SCAN+U single point with independent-particle optics (14 atoms, 144 k-points, 1 k-point for the optics, 38 empty bands, spin-polarised): 60 s on 16 vCPUs (Intel Xeon).", "Together these used 53 vCPU-minutes."]}}